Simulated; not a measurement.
{"molecule": "PMe2(NHtBu)", "what": "The cross section and rate for the ionisation of (tert-butylamino)dimethylphosphine by electrons, with its polarisability, in the gas", "formula": "C6H16NP", "ligands": {"Me": "methyl", "NHtBu": "tert-butylamido"}, "about": "Each species is calculated as one molecule in vacuum, in its lowest form found. Molecules are chosen to fill series, and some have never been made.", "series": ["The ions of MMe2(NHtBu), in the gas", "The ions of P(NHtBu)X2, in the gas", "The ions of PMe2X, in the gas"], "method": {"structure": "The lowest form found of the neutral, a singlet, from starts that the learned potential OrbMol-v2 proposed. It was relaxed in ωB97X-D3(BJ), in PySCF.", "cross_section": "The binary-encounter-Bethe (BEB) model of Kim and Rudd (Phys. Rev. A 50, 3954), a formula with no fitted constant, on the binding and kinetic energies of Hartree–Fock orbitals from PySCF 2.15.1. Those are in def2-TZVP. The level with the largest share (96%) of the orbital that ωB97X-D3(BJ)'s ion lacks is moved to ωB97M-V's vertical ionisation energy, as is any that lies above that, and the others keep Hartree–Fock's energies, which are often too deep. The rates depend strongly on those levels, so they're rougher than the peak. It's the total over all the ions that a collision gives, but leaves out excitation followed by autoionisation. Orbitals of like energies are listed together. Atoms beyond Ne have that basis uncontracted, and SBKJC core potentials, after Huo and Kim (Chem. Phys. Lett. 319, 576). Ionisation from those cores is left out.", "on_G₀W₀'s_levels": "The same sum, on ωB97X-D3(BJ)'s orbitals in that basis, with their binding energies from PySCF's G₀W₀ (density-fitted, by analytic continuation), and with no level moved. Each estimates a band of the photoelectron spectrum, without spin–orbit coupling, though beyond about 20 eV a real band often breaks up into satellites. Levels that DFT puts deeper than 40 eV only keep DFT's energies, and are marked so. A level's make-up is Löwdin's, in the free atoms' orbitals.", "dipole_and_polarisability": "ωB97M-V without its VV10 term, in PySCF, with all electrons in x2c-TZVPPall and diffuse functions. The polarisability is the electronic part alone, from the dipole in small static fields."}, "checks_against_measurements": ["On 13 measured peak cross sections of main-group molecules (etchants, CO2 and halides of Si, Ga, Ge and Sn), BEB on Hartree–Fock's levels is off by a mean of 1.54 Å² (20.6%), and it misses the limits that were set beforehand (20% in values, 50% in their differences, and 85% of those with the right sign). Its mean signed error is -9.8%, and its largest is 3.71 Å². Its differences between related molecules are 38% off, and 10 of the 11 that are clearly not zero have the right sign. On those 13, BEB on G₀W₀'s levels is off by 22.7%, and misses the limits too. On 7 more (alcohols, oxides of nitrogen and C2H2), which are too few to judge, the two are off by 12.5% and 20.6%, or 16.1% and 19.5% with a rough value for SiMe4.", "The rates, and the cross sections away from the peak, aren't checked.", "On 240 measured photoelectron bands up to 20 eV, of 50 small closed-shell molecules with no metal (matched in order), G₀W₀ is off by a mean of 0.24 eV (1.6%) and at most 1.0 eV, which passes the limit of 3% that was set beforehand. On 58 measured first bands of closed shells, many with heavy atoms, G₀W₀ is off by a mean of 0.15 eV (1.3%) and at most 0.5 eV, which passes the limit of 3% that was set beforehand. Radicals' aren't checked.", "On 16 measured polarisabilities (of hydrides, halides, three metallocenes and OsO4), ωB97M-V is off by a mean of 0.31 Å³ (3.6%), which passes the limit of 6% that was set beforehand, as do its trends. It had no case like this one, so this counts as unchecked."], "vertical_ionisation_energy_eV": {"ωB97M-V": 8.42, "PBE0-D3(BJ)": 8.22, "r²SCAN-D4": 8.08, "B2GP-PLYP-D3(BJ)": 8.34, "CCSD(T)": 8.49}, "Hartree–Fock_orbitals_[binding_eV,kinetic_eV,electrons]": [[8.9, 21.2, 2, "moved to the ionisation energy"], [10.0, 43.8, 2], [12.5, 33.9, 4], [13.3, 33.4, 4], [13.9, 28.4, 2], [14.2, 29.8, 2], [14.6, 26.9, 4], [15.0, 26.9, 2], [15.5, 25.4, 4], [15.7, 25.6, 2], [16.5, 26.5, 4], [17.5, 28.9, 2], [19.7, 29.5, 2], [20.9, 33.3, 2], [25.3, 34.3, 6], [26.6, 32.9, 2], [28.5, 35.0, 2], [32.6, 42.6, 2], [305.3, 435.9, 12], [422.7, 601.8, 2]], "BEB_cross_section_Å²": {"10 eV": 0.41, "12 eV": 1.13, "15 eV": 2.81, "20 eV": 7.63, "30 eV": 14.8, "50 eV": 20.8, "70 eV": 22.0, "100 eV": 21.4, "200 eV": 16.8, "500 eV": 9.78, "1000 eV": 5.9}, "its_peak": {"eV": 73, "Å²": 22.1}, "BEB_rate_coefficient_for_Maxwellian_electrons_m³_per_s": {"kT = 2 eV": {"value": 6.4e-16, "with_the_methods'_highest_and_lowest_ionisation_energies": [6.2e-16, 7.5e-16]}, "kT = 3 eV": {"value": 4.6e-15, "with_the_methods'_highest_and_lowest_ionisation_energies": [4.5e-15, 5e-15]}, "kT = 5 eV": {"value": 2.8e-14, "with_the_methods'_highest_and_lowest_ionisation_energies": [2.8e-14, 3e-14]}, "kT = 10 eV": {"value": 1.5e-13, "with_the_methods'_highest_and_lowest_ionisation_energies": [1.5e-13, 1.5e-13]}}, "on_G₀W₀'s_levels": {"G₀W₀_levels_[binding_eV,kinetic_eV,electrons,make-up]": [[8.6, 22.1, 2, "62% P 3p"], [8.8, 45.3, 2, "68% N 2p, 21% C 2p"], [11.6, 34.6, 4, "67% C 2p"], [12.3, 31.9, 2, "55% C 2p, 26% H 1s"], [12.4, 35.7, 2, "48% C 2p, 24% H 1s"], [13.2, 29.9, 4, "54% C 2p, 38% H 1s"], [13.8, 27.5, 4, "60% C 2p, 36% H 1s"], [14.2, 27.1, 4, "55% C 2p, 32% H 1s"], [14.7, 25.6, 4, "58% C 2p, 32% H 1s"], [15.3, 26.9, 4, "60% C 2p, 22% H 1s"], [16.1, 29.4, 2, "55% C 2p, 21% H 1s"], [17.8, 31.4, 2, "28% N 2p, 24% H 1s"], [18.7, 33.1, 2, "24% C 2p, 21% N 2p"], [22.3, 35.0, 6, "48% C 2s, 34% H 1s"], [23.1, 34.6, 2, "42% C 2s, 29% H 1s"], [24.6, 34.4, 2, "43% C 2s"], [27.7, 42.6, 2, "39% N 2s, 26% C 2s"], [279.4, 435.5, 12, "99% C 1s", "DFT's"], [391.6, 601.3, 2, "100% N 1s", "DFT's"]], "BEB_cross_section_Å²": {"10 eV": 0.499, "12 eV": 1.32, "15 eV": 3.75, "20 eV": 9.47, "30 eV": 17.5, "50 eV": 23.8, "70 eV": 24.9, "100 eV": 23.9, "200 eV": 18.6, "500 eV": 10.7, "1000 eV": 6.47}, "its_peak": {"eV": 70, "Å²": 24.9}, "BEB_rate_coefficient_for_Maxwellian_electrons_m³_per_s": {"kT = 2 eV": 7.8e-16, "kT = 3 eV": 5.7e-15, "kT = 5 eV": 3.5e-14, "kT = 10 eV": 1.8e-13}, "agreement": "Its first level, at 8.61 eV, is 2% above ωB97M-V's vertical ionisation energy. Its peak is 13% above that on Hartree–Fock's levels, and its rate at kT = 3 eV is 24% above theirs."}, "in_ωB97M-V": {"dipole_moment_D": 1.34, "mean_polarisability_Å³": 16.8}, "atoms_in_ωB97X-D3(BJ)_Å": "P 0.000 0.000 0.000; C -1.834 -0.002 0.016; H -2.195 -0.627 0.848; H -2.244 1.014 0.132; H -2.204 -0.428 -0.928; C 0.277 0.885 1.592; H -0.056 0.252 2.430; H -0.275 1.840 1.634; H 1.349 1.088 1.725; C 2.747 1.409 -1.043; C 1.518 1.260 -1.956; C 1.413 2.475 -2.883; C 1.641 -0.017 -2.793; N 0.267 1.205 -1.175; H 2.662 2.315 -0.421; H 3.676 1.481 -1.632; H 2.837 0.537 -0.374; H 0.532 2.385 -3.537; H 1.318 3.408 -2.301; H 2.311 2.564 -3.514; H 0.771 -0.119 -3.460; H 2.556 0.010 -3.406; H 1.684 -0.906 -2.147; H -0.071 2.128 -0.932", "run_times": ["ωB97X-D3(BJ) relaxations of a neutral species, with its vibrations, and its single points in four functionals and with spin–orbit coupling, and its ions at that structure, its Hartree–Fock orbitals and its dipole in small fields, in PySCF (24 atoms): 1,046 s on 8 vCPUs (Intel Xeon).", "ωB97X-D3(BJ) single points of a neutral and its cation, with the neutral's Hartree–Fock orbitals and G0W0 levels, in PySCF (24 atoms): 188 s on 8 vCPUs (AMD EPYC)."]}